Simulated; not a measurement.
{"formula": "Rb2PaUTe4", "space_group": "P2/m", "property": "band gap", "method": {"name": "HSE06, without phonons or spin–orbit coupling", "program": "dft", "known_error": "In our tests HSE06 left no gap in two magnets that are measured to have one of about 1 eV or more."}, "notes": ["The calculation keeps the crystal's symmetry, so it could miss a gap that needs orbitals or charges to order, or atoms to pair.", "The remaining notes are on the crystal's structure and ground state.", "Few compounds of Pa have been made, so a missing competing phase is likelier than usual.", "A partly filled 5f shell has several states in r²SCAN, and a calculation can end in one that is up to 0.1 eV per atom above the lowest, with another gap and another ranking of the magnetic orders. In our tests, r²SCAN's volumes for metals with moments on uranium, plutonium or americium ran from 6% too small to 15% too large.", "The ground state's moments on protactinium and uranium are the spins alone, without the orbital moments that spin–orbit coupling brings. The real moments on protactinium and uranium, and their order, may be quite different, and in many such metals they vanish.", "DFT can miss strong correlation in the 5f bands of protactinium and uranium, so the real states at the Fermi level may be quite different.", "r²SCAN+rVV10 can give a metal moments that are too large, or that the real one lacks, and can choose the wrong order."], "caution": "Some of these results are doubtful; see the notes after them.", "values": {"band_gap_eV": 0.0}, "structure": {"cell": {"a": 7.845, "b": 4.473, "c": 8.959, "beta": 106.51}, "sites": [["Rb", "1a", 0, 0, 0], ["Rb", "1e", 0.5, 0.5, 0], ["Pa", "1f", 0, 0.5, 0.5], ["U", "1g", 0.5, 0, 0.5], ["Te", "2m", 0.2351, 0, 0.7092], ["Te", "2n", 0.2606, 0.5, 0.2907]], "relaxed_in": "r²SCAN+rVV10", "starting_structure": "a calculated one from the Alexandria database"}, "ground_state": {"method": "r²SCAN+rVV10", "program": "dft", "energy_above_hull_meV_per_atom": 8, "band_gap_eV": 0.0, "band_gap_with_spin_orbit_eV": 0.0, "magnetic_order": "antiferromagnetic", "kind_of_order_is_decided_in_this_method": false}, "notes_on_the_results": {"notes": ["HSE06's state is the lower of two that were found with the d or f orbitals filled differently, by 11 meV per atom.", "The remaining notes are on the crystal's structure and ground state.", "The magnetic order is undecided, since the lowest states are too close to rank with confidence.", "Spin–orbit coupling takes the ground state's density of states at the Fermi level from 0.29 to 0.37 per eV per atom."]}, "run_times": {"this_property": ["HSE06 single point with band energies, 2 runs (16 atoms, 30 k-points, bands at 9 k-points, spin-polarised): 45 to 85 min each on 32 vCPUs (Intel Xeon).", "PBEsol+U single point, 3 runs (16 atoms, 6 k-points, spin-polarised): 39 s to 4.1 min each on 4 vCPUs (Intel Xeon), summing to 5.8 min.", "PBEsol+U search for the lowest filling of the orbitals (16 atoms, 6 k-points, spin-polarised, light settings): 12 min on 4 vCPUs (Intel Xeon).", "HSE06 single point with band energies, with its SCF unconverged, 4 runs (16 atoms, 30 k-points, bands at 9 k-points, spin-polarised): 4.9 to 14 min each on 32 vCPUs (Intel Xeon), summing to 38 min.", "Together these used 90 vCPU-hours."]}}